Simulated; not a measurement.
{"formula": "YSnF7", "space_group": "P2_1/c", "property": "point defect", "of": {"defect": "O on F's site", "site": ["F", "4e", 0.2723, 0.0252, 0.1426]}, "method": {"name": "r²SCAN supercell at one k-point, searched from several starting structures in PBEsol, corrected for its size, and set against HSE06's band edges", "program": "VASP 6.6.1, with our DFT code for the band edges and the permittivity, and pydefect 0.10.1 for the correction", "known_error": "Twenty-four acceptors' levels were 0.26 eV from measured ones on average, and mostly too deep; formation energies were 0.5 eV off for Schottky and Frenkel pairs, nearly all in halides, and a like calculation of neutral oxygen vacancies was 0.8 eV off."}, "notes": ["Each charge's spin was chosen at a k-point that splits degenerate levels, and in PBEsol unless another came close there, so a higher one may be the true one. Only the nearest neighbours are listed, so longer bonds may be left out.", "The remaining notes are on the crystal's structure and ground state.", "The gap of a halide in r²SCAN is typically 25 to 35% too narrow, by our tests."], "caution": "Some of these results are doubtful; see the notes after them.", "structure": {"cell": {"a": 8.868, "b": 5.563, "c": 11.966, "beta": 117.62}, "sites": [["Y", "4e", 0.1866, 0.2416, 0.2654], ["Sn", "4e", 0.2719, 0.7433, 0.0431], ["F", "4e", 0.0226, 0.7415, 0.9462], ["F", "4e", 0.0327, 0.5864, 0.7332], ["F", "4e", 0.2558, 0.5448, 0.1741], ["F", "4e", 0.2723, 0.0252, 0.1426], ["F", "4e", 0.2782, 0.055, 0.4553], ["F", "4e", 0.2908, 0.5492, 0.4171], ["F", "4e", 0.479, 0.2268, 0.3605]], "relaxed_in": "r²SCAN", "starting_structure": "a calculated one from the Materials Project"}, "values": {"stable_charges": null, "transition_levels": null, "formation_energy_with_fermi_level_at_valence_band_top_eV": null, "formation_energy_with_fermi_level_in_mid_gap_eV": null}, "ground_state": {"method": "r²SCAN", "program": "our DFT code", "energy_above_hull_meV_per_atom": 0, "magnetic_order": "none"}, "notes_on_the_results": {"notes": ["Charges from +3 to −1 were calculated, in a supercell of 72 atoms whose images lie 10.5 Å apart. There, at one mean-value k-point, away from Γ, VASP relaxed 20 defect structures with PBEsol, and then, with r²SCAN, the best at each charge that the defect held. A relaxation stops, often at its first step in the second functional, once it is predicted to gain under 4 meV more in the first or 8 meV in the second, and that gain is counted. One that runs out of steps may have up to 50 meV left. The size correction (after Kumagai and Oba) uses a static permittivity of 5.8 to 6.6 by axis. Of three sites it is on the one that is lowest at a charge of −1, by 0.07 and 0.09 eV in PBEsol. Its other charges were started only there, and on another site its levels may differ. Of the seven sites that F has, only three were calculated.", "The band edges are HSE06's, by our DFT code, 7.7 eV apart. Aligned by the mean electrostatic potential, HSE06's valence-band top lies 1.08 eV below r²SCAN's, and its conduction-band bottom 0.35 eV above r²SCAN's, whose gap is 6.24 eV with the supercell's settings. These values leave out spin–orbit coupling, which hardly changes the ground state's gap. Unless it is said below, a deep level stays put while those edges move, so its depth changes by that edge's shift.", "The defect's levels aren't settled, since at a charge of +3, +2 and +1 a run didn't finish or didn't settle.", "The study goes on without counting those runs of the defect, so none of the numbers below is settled. As the Fermi level rises through the gap, the defect's charge goes from +2 to +1, then 0, then −1. (+2/+1) lies 0.77 eV above the valence-band top and 6.90 eV below the conduction-band bottom. (+1/0) lies 1.66 eV above the valence-band top and 6.01 eV below the conduction-band bottom. (0/−1) lies 4.18 eV above the valence-band top and 3.48 eV below the conduction-band bottom. A missing state could only deepen the acceptor level.", "At a charge of −1, it has 1 Sn at 1.88 Å and 1 Y at 2.08 Å, where F had 1 Sn at 1.97 Å and 1 Y at 2.29 Å. At a charge of 0, with one unpaired electron and 90% of the atoms' spin on one O, it has 1 Sn at 2.02 Å and 1 Y at 2.32 Å, where F had 1 Sn at 1.97 Å and 1 Y at 2.29 Å. At a charge of +1, with two unpaired electrons and 78% of the atoms' spin on one O, it has 1 Sn at 2.22 Å, 4 F at 2.22 to 2.69 Å and 1 Y at 2.41 Å, where F had 1 Sn at 1.97 Å, 1 Y at 2.29 Å and 2 F at 2.71 to 2.84 Å, and lies 0.5 Å off the site. At a charge of +2, with one unpaired electron and 71% of the atoms' spin on one O, it has 1 F at 1.37 Å, where F had 1 Sn at 1.97 Å and 1 Y at 2.29 Å (of which 1 Y is now 2.52 Å away and 1 Sn is now 2.39 Å away), and lies 0.3 Å off the site, and one F atom has moved 1.7 Å towards the defect's site.", "Formation energy, not settled: 2.10 eV with the Fermi level in mid-gap (−0.33 eV at the valence-band top and −1.39 eV at the conduction-band bottom), under the conditions of growth that favour the defect most, with chemical potentials, counted from the elements at 0 K, of −1.10 eV for O and −2.58 eV for F, in equilibrium with O₂ gas at 1000 K and 1 bar, solid YF₃ from the Materials Project and solid SnO₂ from the Materials Project. Where the energy is below zero, the defect would form until it had moved the Fermi level.", "At a charge of −1 the defect can capture a hole from the valence-band top, which frees 4.18 eV. Its luminescence isn't settled, since its levels aren't, so these numbers are only for information. The atoms then move, by 3.6 amu^½ Å in mass-weighted distance, and give 1.83 eV to phonons, so the emission peaks at 2.35 eV. Of that relaxation, 0.57 eV is the correction for the cell's size, mostly for the ions' polarisation beyond it. The motion and its forces are only those within the cell. By the forces that set off that motion, the phonons' mean energy is 47 meV, and so the Huang–Rhys factor is 39. That makes the band 0.69 eV wide at half its height in the cold, and 0.81 eV at 300 K. The two states' parabolas cross 0.75 eV up, which is the classical barrier to capture without light. Any error in HSE06's gap passes into these energies.", "At a charge of +3, +2 and +1 at least one starting structure didn't settle, or rearranged the whole cell, and is left out."]}, "run_times": {"this_property": ["Our DFT code, r²SCAN single point (36 atoms, 24 k-points): 19 s on 4 vCPUs (Intel Xeon).", "Our DFT code, HSE06 single point (36 atoms, 12 k-points): 1.7 min on 16 vCPUs (Intel Xeon).", "Our DFT code, r²SCAN single point with band energies (36 atoms, 48 k-points, bands at 4 k-points): 18 s on 16 vCPUs (Intel Xeon).", "Our DFT code, r²SCAN DFPT Γ-point phonons, permittivity and Born charges with their ground state (36 atoms, 24 k-points, further k-points of its own for the field's response): 2.0 min on 16 vCPUs (AMD EPYC).", "pydefect, finite-size charge corrections, 19 runs: 2 to 3 s each on 4 vCPUs, summing to 41 s.", "Its runs, timed or not, include those on the perfect crystal, and any on an element, but not those behind its hull of competing phases."]}}